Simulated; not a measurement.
{"formula": "TaPd3Zn2", "space_group": "P4/mmm", "property": "electric field gradients and quadrupole couplings", "method": {"name": "r²SCAN", "program": "our DFT code", "known_error": "In our tests on 74 crystals, 83 quadrupole couplings of various elements lay typically 10% from the measured ones, and within 25% four times in five, though small ones can be far off."}, "notes": ["The gradients are for atoms at rest. Vzz is the tensor's principal value of largest size. A coupling is the size of eQVzz/h, for the isotope's tabulated quadrupole moment Q (Stone, IAEA, INDC(NDS)-0833, 2021). A site's number counts its element's sites in the structure's order.", "Spin–orbit coupling is left out, which can move the gradients at and beside Ta. In our tests it moved some heavy elements' by next to nothing, and Bi's in Bi₂Se₃ by over half."], "caution": "Some of these results are doubtful; see the notes after them.", "values": {"sites": {"Ta": {"Vzz_1e21_V_per_m2": -1.11, "asymmetry": 0.0, "isotope": "181Ta", "quadrupole_coupling_size_MHz": 85.2, "highest_NQR_line_MHz": 18.3}, "Pd1": {"Vzz_1e21_V_per_m2": 2.82, "asymmetry": 0.0, "isotope": "105Pd", "quadrupole_coupling_size_MHz": 45.0, "highest_NQR_line_MHz": 13.5}, "Pd2": {"Vzz_1e21_V_per_m2": 1.32, "asymmetry": 0.0, "isotope": "105Pd", "quadrupole_coupling_size_MHz": 21.0, "highest_NQR_line_MHz": 6.3}, "Zn": {"Vzz_1e21_V_per_m2": -0.68, "asymmetry": 0.0, "Vzz_axis": "along c", "isotope": "67Zn", "quadrupole_coupling_size_MHz": 2.0, "highest_NQR_line_MHz": 0.6}}}, "structure": {"cell": {"a": 2.862, "c": 10.709}, "sites": [["Ta", "1a", 0, 0, 0], ["Pd", "1d", 0.5, 0.5, 0.5], ["Pd", "2h", 0.5, 0.5, 0.1837], ["Zn", "2g", 0, 0, 0.3428]], "relaxed_in": "r²SCAN", "starting_structure": "a calculated one from the Alexandria database"}, "ground_state": {"method": "r²SCAN", "program": "our DFT code", "energy_above_hull_meV_per_atom": 27, "magnetic_order": "none"}, "notes_on_the_results": {"notes": ["The gradient at Pd1 and Pd2 is what is left of large parts that cancel. In our repeats of gradients over 0.3 × 10²¹ V/m² that passed our other checks, our DFT code's and VASP's sizes differed by over a quarter at 3 of 36 sites of Pd and 12 of 55 of Pt.", "At Ta, Pd1 and Pd2, a coarser mesh of k-points may change the gradient by up to a quarter, or by 0.04 × 10²¹ V/m² where it is small."]}, "run_times": {"this_property": ["Our DFT code, r²SCAN single point with electric field gradients (6 atoms, 4,410 k-points): 13 s on 16 vCPUs (AMD EPYC).", "Our DFT code, r²SCAN single point with electric field gradients (6 atoms, 2,048 k-points): 25 s on 4 vCPUs (AMD EPYC).", "Together these used 5.1 vCPU-minutes."]}}